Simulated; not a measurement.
{"material": "amorphous SiO₂/largely crystalline HfO₂ with an oxide layer of 50% Mg and 50% Sr", "family": "dipole layers between amorphous silica and largely crystalline hafnia", "design": {"dopant": "Mg", "codopant": "Sr", "share": 50}, "added_cations_1e14_per_cm2": {"Mg": 3.63, "Sr": 3.63}, "method": "Learned potentials made this structure. NEP89 quenched the two films, and PET-MAD relaxed them, and then, with every mass set to 25 u, melted the middle of the stack at 5000 K, held it at 3200 K for 4.5 ps, cooled it to 1400 K in 9 ps and then to 100 K, and relaxed it. r²SCAN at 500 eV (PAW, Γ point, dipole correction) then relaxed it for up to 12 steps, towards 0.12 eV/Å. Atoms tagged 0 stayed where the potentials put them, and those tagged 2 moved as one body. The undoped stacks' and crystalline oxides' values were calculated beforehand in the DFT code, with the same PAW files. A threshold shift is the vacuum step of a blank, which is the same stack with a layer of HfO₂, less this stack's.", "check_against_measurements": "This method missed its check: for six elements, differences between mean shifts were 0.32 V off, where 0.25 was allowed and predicting no change gives 0.44. That supports a large change's direction, and not its size. The other quantities are unchecked. Measured with Sr alone, in other stacks: the most negative of five caps of unknown dose (Kirsch et al., Applied Physics Letters, 2008), whose shifts were 0.25 to 0.6 V in size (Sivasubramani et al., VLSI Symposium 2007).", "limits": "There is no silicon channel, gate metal or fixed charge, and the layer was put at the interface by hand. The potentials have no explicit long-range electrostatics. PET-MAD's energies favour large dipoles more than r²SCAN's do, so it probably exaggerates differences between layers. The slab's free faces can set its gap. The melt's height is fixed by an assumed volume for each oxide, which the added thickness mostly repeats.", "note": "This is one small glass. Its step scatters from glass to glass by 0.6 to 1.2 V, depending on the layer, so only the mean of many is a prediction. A state's shares are as the DFT code divides it among the atoms, and another division would give other shares.", "zero_of_the_shifts": "The blank only adds HfO₂ to HfO₂, which should shift nothing, yet its vacuum step lies 0.26 ± 0.05 V from that of the stack with no layer, for an unknown cause. So the zero of these shifts is unsure by about that much, and those from the blank were mostly more negative than the measured ones.", "threshold_shift_of_all_cells_V": {"mean": -0.717, "standard_error": 0.08, "cells": 128, "mean_from_the_stack_with_no_layer": -0.452}, "r2SCAN": {"vacuum_step_hafnia_less_silica_eV": -1.298, "slab_gap_eV": 3.82, "highest_filled_state_shares": {"O": 0.95, "Si": 0.0, "Hf": 0.03, "Mg": 0.01, "Sr": 0.01}, "lowest_empty_state_shares": {"O": 0.4, "Si": 0.0, "Hf": 0.6, "Mg": 0.0, "Sr": 0.0}, "threshold_shift_V": -0.202, "largest_force_left_eV_per_angstrom": 0.118, "dopants": {"Mg": {"effective_coordination_number": 3.99, "oxygen_bond_angstrom": 1.99, "share_of_its_oxygens_on_Si": 0.83, "share_of_its_oxygens_on_Hf": 0.39}, "Sr": {"effective_coordination_number": 5.25, "oxygen_bond_angstrom": 2.525, "share_of_its_oxygens_on_Si": 0.8, "share_of_its_oxygens_on_Hf": 0.35}}, "Si_O_Si_bridges": 39, "oxygens_on_one_Si": 18, "O_O_bonds": 0}, "structure_from_the_learned_potentials": {"cell_angstrom": [10.5, 10.5, 29.0], "elements": "O Si O O O O Si O O O Si O O O Si O O Si O Si O Si O O O Si O Si Si O Si Si O O O O Si O O O O O Si O O O O O Si Si Si Si O O O O O O O O Si O O Si Si Si O O Si O Si O O Hf O Hf Hf Hf Hf O Hf O Hf Hf O O Hf O Hf O Hf O Hf O O Hf O O O Hf O Hf O O O O O O O O O O Hf O O O O O O O O O O O Hf Hf Hf O Hf O O Hf O O O O Hf O Hf O Hf O O O O Mg O Mg Mg O Mg Sr O O O O Sr Sr Sr O", "tags": "0101000010011010010001010111010000100011110111101101010110111110100100111122112212211212121122221111122122211221212221111222122111121211122221211111111111111111", "positions_angstrom": [[2.121, 7.28, 5.425], [6.514, 8.984, 10.124], [10.264, 1.556, 8.16], [9.745, 6.844, 11.104], [2.691, 8.242, 7.914], [8.355, 8.876, 6.979], [4.831, 10.38, 6.309], [0.05, 10.174, 6.199], [9.632, 3.728, 9.51], [6.27, 8.581, 8.547], [0.687, 0.964, 6.936], [3.446, 9.173, 11.546], [1.391, 2.548, 10.134], [10.127, 7.461, 5.796], [2.75, 7.575, 11.236], [0.096, 8.623, 8.212], [5.405, 4.219, 6.575], [4.823, 5.262, 10.348], [1.073, 3.748, 7.765], [0.381, 2.865, 8.919], [3.674, 9.359, 5.73], [9.085, 3.336, 10.99], [3.021, 3.514, 5.902], [5.786, 7.978, 11.16], [0.8, 4.905, 5.441], [3.934, 3.046, 12.339], [7.133, 5.259, 15.365], [2.688, 9.68, 16.274], [0.868, 6.426, 6.009], [4.353, 3.75, 10.877], [1.425, 3.586, 6.189], [3.498, 0.993, 8.531], [4.831, 1.484, 5.834], [4.603, 10.494, 7.901], [8.08, 9.037, 10.591], [6.742, 6.724, 6.818], [9.913, 8.779, 6.75], [4.023, 2.496, 8.133], [3.244, 0.717, 10.055], [10.431, 3.606, 11.992], [6.693, 7.935, 15.586], [8.603, 1.814, 11.003], [6.857, 8.356, 7.061], [8.991, 2.739, 15.464], [3.684, 6.364, 10.688], [8.102, 4.276, 11.799], [6.056, 5.528, 11.346], [1.055, 6.288, 7.627], [7.952, 1.528, 15.091], [6.083, 6.507, 15.175], [1.317, 7.613, 8.517], [6.282, 6.853, 12.222], [0.813, 2.128, 5.786], [5.478, 6.699, 13.626], [2.126, 0.716, 7.679], [4.334, 1.359, 12.217], [2.355, 3.147, 12.56], [6.137, 9.443, 6.065], [7.781, 7.297, 12.631], [1.618, 7.699, 10.092], [4.218, 0.078, 11.151], [0.74, 1.048, 12.242], [4.713, 3.657, 13.58], [5.452, 5.758, 7.188], [8.945, 8.063, 11.666], [3.242, 7.932, 6.397], [4.287, 6.706, 6.581], [5.727, 10.374, 10.562], [4.372, 2.923, 6.59], [5.309, 5.519, 8.795], [1.112, 2.51, 11.75], [8.292, 0.915, 13.654], [4.334, 4.48, 19.884], [9.333, 4.678, 15.794], [2.569, 3.218, 21.554], [4.319, 4.632, 22.04], [4.156, 5.488, 17.99], [9.642, 3.194, 19.43], [4.319, 9.879, 22.053], [6.073, 5.744, 21.76], [6.191, 8.217, 19.529], [9.568, 3.214, 21.558], [0.819, 4.63, 22.04], [2.575, 8.07, 19.432], [0.818, 4.392, 19.852], [2.569, 0.492, 21.757], [9.6, 8.021, 19.263], [4.318, 8.506, 23.525], [0.741, 0.395, 18.247], [7.815, 3.257, 23.513], [4.404, 0.41, 18.409], [0.808, 4.988, 16.074], [9.57, 1.964, 23.142], [2.568, 8.466, 21.57], [4.316, 3.26, 23.511], [0.82, 9.878, 22.053], [2.602, 4.214, 17.93], [6.469, 2.14, 15.034], [2.696, 9.37, 17.913], [0.836, 5.574, 18.018], [4.16, 10.464, 16.248], [7.821, 4.63, 22.043], [0.819, 6.064, 23.571], [7.8, 9.712, 19.919], [4.32, 0.821, 23.57], [6.066, 3.22, 21.556], [6.067, 8.467, 21.57], [0.791, 1.884, 19.678], [7.786, 7.133, 19.359], [0.82, 0.82, 23.572], [0.822, 3.258, 23.511], [9.579, 9.514, 17.865], [2.569, 7.211, 23.149], [7.772, 3.908, 19.895], [7.825, 6.064, 23.574], [9.569, 0.487, 21.762], [6.071, 0.492, 21.76], [9.913, 6.969, 17.498], [2.608, 1.367, 18.096], [4.333, 1.919, 19.784], [0.897, 9.589, 19.806], [9.57, 5.742, 21.756], [9.567, 8.464, 21.568], [4.319, 6.065, 23.569], [5.938, 3.203, 19.383], [7.818, 9.878, 22.055], [6.07, 1.968, 23.14], [9.566, 4.373, 17.854], [2.546, 2.916, 19.465], [9.342, 1.542, 18.262], [2.655, 8.494, 15.222], [2.57, 1.968, 23.139], [4.302, 9.598, 19.936], [2.568, 5.744, 21.755], [0.837, 7.028, 19.67], [9.717, 9.093, 12.655], [7.877, 0.198, 18.142], [7.82, 0.819, 23.575], [9.571, 7.21, 23.149], [0.819, 8.505, 23.525], [6.071, 7.213, 23.151], [4.533, 7.087, 19.25], [7.814, 8.504, 23.527], [4.734, 5.976, 15.992], [1.27, 10.5, 16.183], [5.686, 3.805, 15.528], [7.778, 0.166, 16.073], [5.946, 9.68, 15.932], [9.357, 0.461, 12.139], [6.071, 9.454, 17.915], [9.449, 5.538, 12.496], [2.509, 6.116, 14.684], [6.314, 1.477, 18.358], [2.122, 7.282, 12.651], [5.527, 4.012, 17.578], [2.521, 6.754, 17.77], [6.734, 2.408, 12.519], [9.16, 8.241, 15.452], [1.553, 9.573, 13.334], [9.64, 5.99, 14.354]]}, "structure_after_r2SCAN": {"cell_angstrom": [10.5, 10.5, 29.0], "elements": "O Si O O O O Si O O O Si O O O Si O O Si O Si O Si O O O Si O Si Si O Si Si O O O O Si O O O O O Si O O O O O Si Si Si Si O O O O O O O O Si O O Si Si Si O O Si O Si O O Hf O Hf Hf Hf Hf O Hf O Hf Hf O O Hf O Hf O Hf O Hf O O Hf O O O Hf O Hf O O O O O O O O O O Hf O O O O O O O O O O O Hf Hf Hf O Hf O O Hf O O O O Hf O Hf O Hf O O O O Mg O Mg Mg O Mg Sr O O O O Sr Sr Sr O", "tags": "0101000010011010010001010111010000100011110111101101010110111110100100111122112212211212121122221111122122211221212221111222122111121211122221211111111111111111", "positions_angstrom": [[2.121, 7.28, 5.425], [6.547, 8.895, 10.135], [10.264, 1.556, 8.16], [9.699, 6.59, 10.93], [2.691, 8.242, 7.914], [8.355, 8.876, 6.979], [4.831, 10.38, 6.309], [0.05, 10.174, 6.199], [9.623, 3.673, 9.547], [6.27, 8.581, 8.547], [0.687, 0.964, 6.936], [3.46, 9.038, 11.522], [1.428, 2.515, 10.098], [10.127, 7.461, 5.796], [2.755, 7.441, 11.229], [0.096, 8.623, 8.212], [5.405, 4.219, 6.575], [4.872, 5.168, 10.333], [1.073, 3.748, 7.765], [0.381, 2.865, 8.919], [3.674, 9.359, 5.73], [9.094, 3.126, 10.985], [3.021, 3.514, 5.902], [5.848, 7.896, 11.206], [0.8, 4.905, 5.441], [3.991, 2.913, 12.304], [7.268, 4.814, 15.222], [2.88, 9.214, 16.144], [0.868, 6.426, 6.009], [4.436, 3.644, 10.865], [1.425, 3.586, 6.189], [3.498, 0.993, 8.531], [4.831, 1.484, 5.834], [4.603, 10.494, 7.901], [8.129, 8.906, 10.552], [6.742, 6.724, 6.818], [9.913, 8.779, 6.75], [4.023, 2.496, 8.133], [3.26, 0.627, 10.039], [10.432, 3.4, 11.996], [6.896, 7.476, 15.53], [8.704, 1.584, 10.888], [6.857, 8.356, 7.061], [9.086, 2.31, 15.292], [3.722, 6.242, 10.716], [8.064, 3.97, 11.841], [6.183, 5.441, 11.218], [1.055, 6.288, 7.627], [8.043, 1.109, 14.912], [6.243, 6.081, 15.089], [1.317, 7.613, 8.517], [6.383, 6.704, 12.179], [0.813, 2.128, 5.786], [5.607, 6.407, 13.571], [2.126, 0.716, 7.679], [4.303, 1.214, 12.205], [2.409, 3.091, 12.507], [6.137, 9.443, 6.065], [7.887, 7.15, 12.586], [1.631, 7.619, 10.085], [4.204, -0.052, 11.13], [0.881, 0.897, 12.176], [4.796, 3.451, 13.556], [5.452, 5.758, 7.188], [9.029, 7.865, 11.545], [3.242, 7.932, 6.397], [4.287, 6.706, 6.581], [5.748, 10.279, 10.598], [4.372, 2.923, 6.59], [5.309, 5.519, 8.795], [1.177, 2.389, 11.715], [8.366, 0.511, 13.463], [4.478, 3.951, 19.724], [9.473, 4.256, 15.639], [2.729, 2.656, 21.389], [4.479, 4.07, 21.875], [4.302, 4.979, 17.852], [9.802, 2.667, 19.266], [4.479, 9.318, 21.888], [6.233, 5.182, 21.595], [6.344, 7.694, 19.358], [9.728, 2.652, 21.393], [0.979, 4.068, 21.875], [2.721, 7.546, 19.269], [0.977, 3.861, 19.687], [2.729, -0.07, 21.592], [9.73, 7.489, 19.09], [4.478, 7.944, 23.36], [0.897, -0.121, 18.107], [7.975, 2.695, 23.348], [4.58, -0.094, 18.277], [0.954, 4.542, 15.872], [9.73, 1.402, 22.977], [2.728, 7.904, 21.405], [4.475, 2.698, 23.346], [0.98, 9.316, 21.888], [2.753, 3.696, 17.75], [6.548, 1.7, 14.854], [2.865, 8.864, 17.76], [0.992, 5.051, 17.846], [4.33, 10.024, 16.115], [7.981, 4.068, 21.878], [0.978, 5.502, 23.406], [7.974, 9.162, 19.746], [4.48, 0.259, 23.405], [6.226, 2.658, 21.391], [6.226, 7.906, 21.405], [0.952, 1.358, 19.519], [7.924, 6.596, 19.198], [0.98, 0.258, 23.407], [0.982, 2.697, 23.346], [9.74, 8.989, 17.681], [2.729, 6.649, 22.984], [7.941, 3.392, 19.735], [7.984, 5.502, 23.409], [9.729, -0.075, 21.597], [6.231, -0.07, 21.595], [10.015, 6.418, 17.336], [2.766, 0.85, 17.953], [4.496, 1.41, 19.624], [1.058, 9.06, 19.643], [9.73, 5.18, 21.591], [9.727, 7.902, 21.404], [4.479, 5.503, 23.404], [6.106, 2.69, 19.222], [7.978, 9.316, 21.89], [6.229, 1.406, 22.976], [9.763, 3.81, 17.665], [2.706, 2.399, 19.292], [9.49, 1.008, 18.132], [2.876, 8.055, 15.075], [2.73, 1.407, 22.974], [4.461, 9.072, 19.78], [2.728, 5.182, 21.59], [0.97, 6.507, 19.491], [9.914, 8.843, 12.476], [8.038, -0.328, 17.968], [7.979, 0.257, 23.41], [9.731, 6.648, 22.984], [0.979, 7.944, 23.36], [6.231, 6.651, 22.986], [4.689, 6.564, 19.107], [7.974, 7.942, 23.362], [4.901, 5.557, 15.904], [1.447, 10.018, 16.022], [5.819, 3.378, 15.393], [7.908, -0.255, 15.901], [6.103, 9.216, 15.776], [9.516, 0.209, 11.966], [6.22, 8.959, 17.758], [9.418, 5.328, 12.396], [2.679, 5.711, 14.494], [6.503, 0.964, 18.247], [2.114, 7.111, 12.622], [5.69, 3.518, 17.434], [2.671, 6.243, 17.626], [6.755, 1.97, 12.364], [9.336, 7.811, 15.309], [1.63, 9.399, 13.373], [9.723, 5.649, 14.255]]}, "run_times": ["melt and quench of 2 cells with the learned potential PET-MAD, 64 runs (160 atoms): 1,977 to 6,755 s each on 4 vCPUs (AMD EPYC, Intel Xeon).", "r²SCAN relaxation, 128 runs (160 atoms): 87 to 1,146 s each on 16 vCPUs (AMD EPYC, Intel Xeon).", "HSE06 single point, 4 runs (160 atoms): 406 to 487 s each on 16 vCPUs (AMD EPYC)."]}